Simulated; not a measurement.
{"property": "binding energies and charge levels of a defect pair", "host": "zinc-blende GaAs", "formula": "GaAs", "space_group": "F-43m", "defect": "Be on a site of Ga next to Se on a site of As", "symbol": "Be_Ga–Se_As", "method": "The defects' values and the gaps are calculated by DFT, and not measured. The main ones are the hybrid HSE06's, with r²SCAN's beside them where those were obtained. The program is the DFT code, a plane-wave PAW code, at 420 eV, with one mean-value k-point in each supercell. In every functional the cell is held at r²SCAN's lattice, and the host's sites and the distances between them are r²SCAN's. At each charge r²SCAN relaxed many starts in the small cell (sites, bonds made or broken, spins and random moves), and the best of those in the main cell. HSE06 then relaxed the best few at the charges that might be stable, with further starts where a carrier might settle on one atom. In the main cell the lowest states' energies add r²SCAN's change from that k-point to a 2×2×2 mesh. Charged cells have Kumagai and Oba's correction (Phys. Rev. B 89, 195205), by our own code, with the static permittivity. Band edges are the perfect crystal's in the same functional, a hybrid's from a coarse mesh plus r²SCAN's change to a fine one, and they aren't shifted to the measured gap. As a check of the size, r²SCAN's lowest structures were relaxed again in the large cell. There is no spin–orbit coupling, dispersion term or vibrational energy. Each run's spin is collinear and fixed. Open shells with no net spin were tried only on dangling bonds in a covalent crystal, or where some moments had turned over by themselves. Holes on separate anions were mostly tried only with parallel spins, so their net spin is undecided.", "known_error": "Against 60 measured levels of pairs, most of them in Si and none a deep one in an oxide, this method's HSE06 missed by 0.09 eV on average and by at most 0.42, so close levels or spins may be in the wrong order, and 14 of the 60 came out metastable or at or beyond a band's edge. Against 18 measured binding energies HSE06 missed by 0.21 eV on average and by at most 0.74, nearly always binding too strongly. Other functionals' values weren't checked against measurements. Levels in wide-gap oxides and nitrides are probably less sure, since they move with the share of exact exchange. The large cell moved about 95% of r²SCAN's levels and bindings by 0.09 eV or less, though it tends to move a layered host's further. Searching 61 defects again, with three times the random moves, found a lower state in HSE06 for 5 of them, by 0.2 to 0.5 eV, and at 7 of 183 stable charges.", "definitions": "The two parts are nearest neighbours of their kinds of site, and an interstitial lies beside its partner or on an atom beside it. A binding energy is the separate parts' energy less the pair's, so it's positive where they attract. At a fixed charge the parts share it in the cheapest way that their counted states allow, which may leave a hole (h⁺) or an electron (e⁻) to the crystal. At a given Fermi level each has its own stable charge, and electrons come and go at that level. A neutral defect is the lowest of its neutral state and its charged ones with their carriers given to the crystal, at the band's edge or self-trapped. Each charge has the lowest sites, shape and spin that were found for it, so a level may join states on unlike sites. Levels are thermodynamic. Stable charges, structures and unlabelled values are HSE06's. A level at or just beyond an edge is of a localised state, and may lie inside the real gap, above all where HSE06's is too narrow. Another functional's values are for the same charges, from its own valence band, and may lie outside its own gap. They're left out where no such state was obtained in it, or its lowest isn't counted. A state isn't counted if a carrier has over 30% of its weight spread on the far half of the atoms, so shallow, hydrogen-like levels are missing, and such a donor or acceptor shows as charged across the gap. Nor is one in which the host breaks down at an extreme charge, by joining its anions with more holes than the parts bring or by further atoms leaving their sites, though most that have a milder charge's shape do count, as do most pairs with v_O at +2. Such states weren't searched in full. A state's energy is its cell's less the perfect cell's, with its electrons exchanged at the valence band's top and no reservoir for its atoms. Its nearest atoms are in Å from its middle. An atom's moment is the spin in its share of the cell, which can be a neighbour's dangling bond's. A small v is a vacancy.", "notes_with_values_in_HSE06_unless_they_name_another_method": [], "band_gap_eV": {"HSE06": 1.35, "r2SCAN": 0.96}, "binding_energies": {"at_fixed_charge": [{"reaction": "Be_Ga(-1) + Se_As(+1) → Be_Ga–Se_As(0)", "binding_eV": {"HSE06": 0.44, "r2SCAN": 0.44, "r2SCAN_in_the_large_cell": 0.43}}], "by_fermi_level_in_HSE06": [{"fermi_level": "the valence band's top", "reaction": "Be_Ga(-1) + Se_As(+1) → Be_Ga–Se_As(0)", "binding_eV": {"HSE06": 0.44}}, {"fermi_level": "mid-gap", "reaction": "Be_Ga(-1) + Se_As(+1) → Be_Ga–Se_As(0)", "binding_eV": {"HSE06": 0.44}}, {"fermi_level": "the conduction band's bottom", "reaction": "Be_Ga(-1) + Se_As(+1) → Be_Ga–Se_As(0)", "binding_eV": {"HSE06": 0.44}}], "between_neutral_defects_in_HSE06": {"binding_eV": {"HSE06": 1.79}, "with_their_carriers_in_the_crystal": ["Be_Ga(-1)", "Se_As(+1)"]}, "further_apart_in_r2SCAN": {"charge": 0, "about": "Some pairings beyond nearest neighbours, on the nearest pair's kinds of site, each relaxed once at its spin, with no search. A negative energy means that it's bound more strongly.", "pairings": [{"sites_apart_Å": 4.7, "energy_above_the_nearest_pair_eV": {"r2SCAN": 0.19}}]}}, "stable_charges_in_HSE06": [0], "charge_transition_levels": [], "parts_alone": {"Be_Ga": {"stable_charges_in_HSE06": [-1], "charge_transition_levels": []}, "Se_As": {"stable_charges_in_HSE06": [1], "charge_transition_levels": []}}, "states": [{"method": "HSE06, with r²SCAN's change to the finer mesh in its energy", "charge": 0, "stable_for_fermi_levels_eV": [0.0, 1.35], "net_spin_μB": 0, "structure": "One Be lies on a 4-fold site of Ga, with 3 As at 2.27 Å and 1 Se at 2.37 Å. One Se lies on a 4-fold site of As, with 1 Be at 2.37 Å and 3 Ga at 2.55 Å. Those two atoms are 2.37 Å apart.", "energy_eV": {"HSE06": 3077.082}, "of_which_Kumagai_Oba_correction_eV": 0, "nearest_atoms": ["Be 0.69 -0.69 0.69", "Se -0.69 0.69 -0.69", "As 1.98 0.66 1.98", "As -0.66 -1.98 1.98", "As 1.98 -1.98 -0.66", "Ga -2.19 2.20 0.71", "Ga -2.20 -0.71 -2.20", "Ga 0.71 2.20 -2.20"]}], "search": {"charges_tried": [-2, -1, 0, 1, 2], "r2SCAN_relaxations_in_the_small_cell": 182, "r2SCAN_relaxations_in_the_main_cell": 12, "HSE06_relaxations": 1}, "host_crystal": {"lattice": "relaxed in r²SCAN", "primitive_cell_Å": ["2.8335 -2.8335 0.0000", "-2.8335 0.0000 -2.8333", "2.8335 2.8335 0.0000"], "atoms_Å": ["Ga 0.0000 0.0000 0.0000", "As 1.4167 -1.4167 -1.4167"], "static_permittivity_in_r2SCAN_xx_yy_zz": [13.6, 13.6, 13.6], "supercells": {"small": {"atoms": 64, "nearest_image_Å": 11.3}, "main": {"atoms": 216, "nearest_image_Å": 17.0, "matrix": [[3, 6, 3], [3, 0, 3], [3, 0, -3]], "k_point": [0.23, -0.23, -0.25]}, "large": {"atoms": 440, "nearest_image_Å": 23.7}}}, "run_times": ["search of many r²SCAN relaxations, four at a time, in the small cell, 9 runs (64 atoms): 751 to 1,828 s each on 16 vCPUs (AMD EPYC).", "r²SCAN relaxation, in the main cell: 72 s on 32 vCPUs (AMD EPYC).", "r²SCAN relaxation, in the main cell, 13 runs: 7 to 18 s each on one H100.", "HSE06 band edges, in the primitive cell (2 atoms): 15 s on 32 vCPUs (AMD EPYC).", "r²SCAN band edges, in the primitive cell, 2 runs (2 atoms): 6 to 25 s each on 32 vCPUs (AMD EPYC).", "HSE06 relaxation, in the main cell, 2 runs: 16 to 20 s each on one H100.", "r²SCAN single point, in the main cell on 2×2×2 k-points: 273 s on 32 vCPUs (AMD EPYC).", "r²SCAN single point, in the main cell on 2×2×2 k-points, 6 runs: 11 s each on one H100.", "r²SCAN single point, in the main cell: 5 s on one H100.", "r²SCAN relaxation, in the large cell, 2 runs: 14 to 21 s each on one H100."]}